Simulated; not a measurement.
{"formula": "Ni4PtZn3", "space_group": "Pmma", "property": "relaxed structure and formation energy", "method": {"name": "r²SCAN", "program": "dft", "known_error": "On magnetic metals in our tests, it missed measured formation enthalpies by 0.08 eV per atom and volumes by 2% on average. Its competing phases and elements may have used any of our builds. Put on one zero, their energies agreed within 0.13 meV per atom in nine of ten, but about one magnetic run in fifty ended in another state."}, "notes": ["A learned potential took the relaxation's first steps, and DFT finished it. No distortion of lower symmetry was looked for, except any that an order of spins or orbitals brings, so the crystal may be unstable against one.", "The values with spin–orbit coupling rest on a further run, with no atom moved and the spins started along c. All the others leave it out.", "The hull is built from a list of measured and predicted phases of these elements, in the same method. Most of those were relaxed by a learned potential and then loosely by DFT, which in a few left the potential's cell as it was.", "In our tests the cohesive energies of 22 transition metals missed by 0.4 eV per atom on average, and a compound carries its elements' errors in proportion.", "The states at the Fermi level are averaged over about 0.1 eV.", "A label such as Ni1 counts that element's sites, in the structure's order.", "The formation energy is relative to ferromagnetic fcc Ni, fcc Pt and hcp Zn.", "Our list of phases has no other structure of this formula, so none was compared."], "caution": "Some of these results are doubtful; see the notes after them.", "structure": {"cell": {"a": 8.354, "b": 5.279, "c": 4.355}, "sites": [["Ni", "4g", 0, 0.2581, 0], ["Ni", "4k", 0.25, 0.2531, 0.3534], ["Pt", "2c", 0, 0, 0.5], ["Zn", "2d", 0, 0.5, 0.5], ["Zn", "2e", 0.25, 0, 0.8677], ["Zn", "2f", 0.25, 0.5, 0.8713]], "relaxed_in": "r²SCAN", "before_relaxation": {"source": "a calculated one from the Alexandria database", "space_group": "Pmma", "cell": {"a": 8.47, "b": 5.343, "c": 4.421}, "sites": [["Ni", "4g", 0, 0.2563, 0], ["Ni", "4k", 0.25, 0.2527, 0.352], ["Pt", "2c", 0, 0, 0.5], ["Zn", "2d", 0, 0.5, 0.5], ["Zn", "2e", 0.25, 0, 0.8653], ["Zn", "2f", 0.25, 0.5, 0.8705]]}}, "values": {"formation_energy_eV_per_atom": -0.219, "energy_above_hull_meV_per_atom": 72, "cohesive_energy_eV_per_atom": 3.81, "band_gap_eV": 0.0, "states_at_fermi_level_per_eV_per_atom": 0.7, "unenhanced_sommerfeld_coefficient_mJ_per_K2_per_mol_of_atoms": 1.66, "density_g_per_cm3": 10.82, "volume_Å3_per_atom": 12.0, "magnetic_order": "ferromagnetic", "kind_of_order_is_decided_in_this_method": false, "net_moment_μB_per_formula_unit": 0.5, "formation_energy_with_spin_orbit_eV_per_atom": -0.218, "band_gap_with_spin_orbit_eV": 0.0, "states_at_fermi_level_with_spin_orbit_per_eV_per_atom": 0.73, "dimensions_of_bonding": 3, "is_polar": false, "nearest_neighbours_Å": {"Ni–Zn": 2.47, "Ni–Pt": 2.56}, "neighbours": {"Ni1": "6 Zn (2 at 2.51, 2 at 2.52 and 2 at 2.56 Å), 4 Ni (1 at 2.55, 2 at 2.59 and 1 at 2.73 Å) and 2 Pt at 2.57 Å [cuboctahedron]", "Ni2": "6 Zn at 2.47 to 2.61 Å, 2 Pt at 2.56 Å and 4 Ni (2 at 2.59, 1 at 2.61 and 1 at 2.67 Å) [anticuboctahedron]", "Pt": "8 Ni (4 at 2.56 and 4 at 2.57 Å) and 4 Zn (2 at 2.63 and 2 at 2.64 Å) [cuboctahedron]", "Zn1": "8 Ni (4 at 2.52 and 4 at 2.54 Å), 2 Pt at 2.64 Å and 2 Zn at 2.64 Å [cuboctahedron]", "Zn2": "8 Ni (2 at 2.50, 4 at 2.56 and 2 at 2.61 Å), 2 Pt at 2.63 Å and 2 Zn at 2.64 Å [anticuboctahedron]", "Zn3": "8 Ni (2 at 2.47, 4 at 2.51 and 2 at 2.60 Å) and 4 Zn at 2.64 Å [anticuboctahedron]"}, "lowest_mixture_of_other_formulas": [{"formula": "NiPtZn2", "space_group": "I4/mmm", "share_of_atoms": 0.5, "formation_energy_eV_per_atom": -0.454, "structure_is_from": "OQMD"}, {"formula": "NiZn", "space_group": "P4/mmm", "share_of_atoms": 0.25, "formation_energy_eV_per_atom": -0.254, "structure_is_from": "the Materials Project"}, {"formula": "Ni", "share_of_atoms": 0.25}], "energy_above_that_mixture_meV_per_atom": 72}, "notes_on_the_results": {"notes": ["The magnetic order is undecided, since the lowest states are too close to rank with confidence. DFT often gives a metal weak moments that the real one lacks, so this one's may not be real."]}, "run_times": {"relaxation_and_ground_state": ["The learned potential PET-OMat, first guess at the structure, which DFT may not use (16 atoms): 11 s on 4 vCPUs (AMD EPYC).", "r²SCAN single point, 2 runs (16 atoms): 25 s (180 k-points, light settings) and 30 s (48 k-points, spin-polarised) on 4 vCPUs (Intel Xeon).", "r²SCAN single point, 9 runs: from 14 s (16 atoms, 180 k-points, spin-polarised, light settings) to 83 s (32 atoms, 96 k-points, spin-polarised, light settings) on 16 vCPUs, summing to 4.8 min.", "r²SCAN relaxation, 2 runs (16 atoms, 6 steps): 40 s (180 k-points, spin-polarised) and 41 s (448 k-points) on 16 vCPUs (Intel Xeon).", "r²SCAN single point with band energies (16 atoms, 448 k-points, bands at 215 k-points, spin-polarised): 69 s on 16 vCPUs (Intel Xeon).", "r²SCAN single point with density of states (16 atoms, 108 k-points, 864-point k-mesh for the density of states, spin-polarised): 38 s on 16 vCPUs (Intel Xeon).", "r²SCAN+SOC single point with density of states (16 atoms, 108 k-points, 864-point k-mesh for the density of states): 3.2 min on 16 vCPUs (Intel Xeon).", "Together these used 3.0 vCPU-hours."]}}